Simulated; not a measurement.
{"formula": "BaCuSi2O6", "space_group": "I4_1/acd", "property": "lattice thermal conductivity", "of": {"temperature_K": 600}, "method": {"name": "the phonons' Boltzmann equation with three-phonon, four-phonon and isotope scattering but none by spins, and wave-like tunnelling between branches, on forces from r²SCAN", "program": "The DFT code, phono3py 4.13 and FourPhonon 1.3, with our own scripts for the force constants", "known_error": "In our test of r²SCAN near 300 K on 7 crystals with such strongly damped phonons, it was typically a factor of 1.4 from the measured value, and mostly too low. None of those was a metal or a magnet, or held hydrogen."}, "notes": ["The conductivity is a mean over directions, for the perfect lattice as it is at 0 K, whether or not that survives to this temperature.", "The force constants were fitted to the forces in 18 randomly displaced supercells, with Born charges found by perturbation theory with PBEsol+U, on the crystal as relaxed in that, with a U of 7 eV on Cu.", "The forces are those of the antiferromagnetic state that was calculated, at 0 K. Heat that the spins carry is left out, and so is their scattering of phonons. That scattering would lower the lattice's part, above all where the spins are disordered. In our test at 300 K, MnF₂, MnO and MnTe, and NiO and Fe₂O₃ with a U, came out at 0.7 to 1.4 times their measured conductivities, but Cr₂O₃ at 3.4 times.", "The strongest bonds set the cubic forces' share, which says little of a loosely held atom.", "The carriers' medians are weighted by the heat that each mode carries, and that of the free path needn't be the product of the other two. These medians follow whichever modes still carry the heat, so more scattering can raise them.", "The carriers' speed along a direction is only its part that way, and the figures that name no direction are of the mean.", "Branches are counted from the lowest at each wavevector.", "The phonons' mesh has 150 wavevectors, and a listed mode's share of the heat is that of all its equivalent wavevectors together. The modes nearest Γ also stand for the longer waves that the mesh misses, so their shares, and those of the lowest frequencies, depend on the mesh. The four-phonon rates are sampled at random, so the lifetime and share of a mode that is scattered mostly that way can be far off.", "Tunnelling between branches is in the conductivity, and is left out of the shares of the heat and of the medians.", "An element's sites are numbered in the order in which the structure lists them.", "The heat capacity and the diffusivity too are the vibrations' alone.", "Wavevectors q are in the reciprocal axes of the conventional cell.", "The remaining notes are on the crystal's structure and ground state.", "r²SCAN can choose the wrong magnetic order, or give one to a crystal that really has none."], "caution": "Some of these results are doubtful; see the notes after them.", "structure": {"origin_choice": 2, "cell": {"a": 9.97, "c": 22.554}, "sites": [["Ba", "16e", 0.2363, 0, 0.25], ["Cu", "16d", 0, 0.25, 0.0659], ["Si", "32g", 0.0014, 0.0258, 0.8746], ["O", "32g", 0.0326, 0.0593, 0.0667], ["O", "32g", 0.0349, 0.058, 0.6847], ["O", "32g", 0.1268, 0.122, 0.3578]], "relaxed_in": "r²SCAN", "starting_structure": "a measured one from the Crystallography Open Database"}, "values": {"conductivity_W_per_m_K": 1.4, "conductivity_by_axis_W_per_m_K": {"a": 1.8, "b": 1.8, "c": 0.5}, "isotopically_pure_conductivity_W_per_m_K": 1.4, "conductivity_in_100_nm_grains_W_per_m_K": 1.4, "conductivity_by_axis_within_one_100_nm_grain_W_per_m_K": {"a": 1.8, "b": 1.8, "c": 0.48}, "frequency_below_which_heat_is_carried_in_100_nm_grains_cm-1": {"50%": 155, "90%": 452}, "percent_of_heat_by_the_lowest_three_branches_in_100_nm_grains": 25, "lattice_thermal_diffusivity_mm2_per_s": 0.53, "isochoric_heat_capacity_MJ_per_m3_K": 2.61, "heat_carriers": {"median_free_path_nm": 1.0, "median_speed_km_per_s": 2.1, "median_lifetime_ps": 0.54, "percent_of_heat_capacity_that_carries_half_the_heat": 4.5}, "heat_carriers_along_the_best_direction": {"median_speed_km_per_s": 1.7, "median_lifetime_ps": 0.49, "percent_of_heat_capacity_that_carries_half_the_heat": 3.2}, "heat_carriers_along_the_worst_direction": {"median_speed_km_per_s": 1.7, "median_lifetime_ps": 2.0, "percent_of_heat_capacity_that_carries_half_the_heat": 0.13}, "frequency_below_which_heat_is_carried_cm-1": {"50%": 138, "90%": 443}, "percent_of_heat_by_frequency_cm-1": {"0 to 100": 43, "100 to 200": 19, "200 to 300": 16, "300 to 400": 8, "400 to 500": 8, "500 to 600": 3, "over 600": 4}, "percent_of_heat_by_branch": {"1": 8, "2": 17, "3": 3, "4": 4, "5": 2, "6": 1, "7 to 240": 65}, "modes_that_carry_the_most_heat": [{"branch": 2, "at": "q = (1/5, 0, 0)", "equivalent_wavevectors": 4, "frequency_cm-1": 24, "speed_km_per_s": 3.5, "lifetime_ps": 9.5, "percent_of_heat": 4.3}, {"branch": 2, "at": "q = (1/5, 0, 1/3)", "equivalent_wavevectors": 8, "frequency_cm-1": 27, "speed_km_per_s": 3.2, "lifetime_ps": 5.6, "percent_of_heat": 3.5}, {"branch": 2, "at": "q = (1/5, 1/5, 1/3)", "equivalent_wavevectors": 8, "frequency_cm-1": 33, "speed_km_per_s": 2.9, "lifetime_ps": 6.6, "percent_of_heat": 3.0}, {"branch": 2, "at": "q = (1/5, 1/5, 0)", "equivalent_wavevectors": 4, "frequency_cm-1": 31, "speed_km_per_s": 3.0, "lifetime_ps": 9.4, "percent_of_heat": 2.6}, {"branch": 1, "at": "q = (1/5, 0, 1/3)", "equivalent_wavevectors": 8, "frequency_cm-1": 22, "speed_km_per_s": 2.5, "lifetime_ps": 5.5, "percent_of_heat": 2.0}, {"branch": 4, "at": "q = (1/5, 0, 0)", "equivalent_wavevectors": 4, "frequency_cm-1": 43, "speed_km_per_s": 6.0, "lifetime_ps": 0.97, "percent_of_heat": 1.3}, {"branch": 1, "at": "q = (1/5, 0, 0)", "equivalent_wavevectors": 4, "frequency_cm-1": 15, "speed_km_per_s": 2.1, "lifetime_ps": 7.6, "percent_of_heat": 1.3}, {"branch": 1, "at": "q = (1/5, 1/5, 1/3)", "equivalent_wavevectors": 8, "frequency_cm-1": 27, "speed_km_per_s": 2.4, "lifetime_ps": 4.0, "percent_of_heat": 1.2}], "heat_capacity_weighted_anharmonic_linewidth_percent_of_frequency": 7.0, "that_linewidth_without_four_phonon_scattering_percent": 4.4, "cubic_forces_at_classical_thermal_displacements_percent_of_harmonic": 20, "four_phonon_percent_of_heat_carrying_phonons_scattering": 26, "tunnelling_percent_of_conductivity": 62}, "ground_state": {"method": "r²SCAN", "program": "dft", "energy_above_hull_meV_per_atom": 0, "magnetic_order": "antiferromagnetic"}, "notes_on_the_results": {"notes": ["The conductivity would be 19% higher without four-phonon scattering, and unchanged in the relaxation-time approximation.", "Our own correction for the longest sound waves, which phono3py's mesh samples poorly, gives 3% of the conductivity.", "The grains' walls are taken to scatter every phonon. The conductivity in grains includes 0.86 W/(m K) of tunnelling, which was calculated again with the walls' scattering added to the modes' widths. The values by axis within one grain include tunnelling.", "Tunnelling isn't calculated again for the mean values without four-phonon scattering and with one isotope of each element, but is held at 0.86 W/(m K).", "By the fitted force constants, the lowest optical mode at Γ is 27 cm⁻¹, moving the atoms mostly perpendicular to c, with 53% of its kinetic energy on O (26% on O1 and 21% on O2), 30% on Ba and 15% on Si; and the lowest mode of the waves that double the cell, at the zone-boundary point q = (0, 0, 1), is 23 cm⁻¹, moving the atoms mostly perpendicular to c, with 49% of its kinetic energy on O (22% on O1 and 19% on O2), 35% on Ba and 15% on Si. Under 40 cm⁻¹ the fit can be off by tens of cm⁻¹, and can hide a weak instability. A mode can be low because its atoms are heavy, so these shares needn't show which atom is held most loosely.", "At 600 K its phonons are strongly damped. Heat then also shifts their frequencies, which is left out, and can change the value by a third or more.", "A separate calculation of its harmonic spectrum, by frozen waves, found no imaginary mode at its own wavevectors.", "The remaining notes are on the crystal's structure and ground state.", "In rougher runs, whose k-points may differ, another magnetic order lies only 1.5 meV per Cu above the one that is given, and has a gap in r²SCAN that is about 0.3 eV narrower.", "Without a U, the gap in r²SCAN of a compound with moments on an open d shell can be several times too narrow."]}, "run_times": {"this_property": ["Drawing of randomly displaced supercells: 5 s on 4 vCPUs (AMD EPYC).", "r²SCAN single point, 22 runs (spin-polarised): from 2.0 min (400 atoms, 2 k-points) to 8.6 min (400 atoms, 4 k-points) on 16 vCPUs, summing to 84 min.", "PBEsol+U single point, 3 runs (80 atoms, spin-polarised): from 22 s (9 k-points) to 66 s (32 k-points) on 16 vCPUs (Intel Xeon), summing to 1.9 min.", "PBEsol+U search for the lowest filling of the orbitals (80 atoms, 4 k-points, spin-polarised, light settings): 3.6 min on 4 vCPUs (Intel Xeon).", "PBEsol+U relaxation (80 atoms, 9 k-points, spin-polarised, 6 steps): 22 s on 16 vCPUs (AMD EPYC).", "PBEsol+U single point with band energies, 2 runs (80 atoms, 32 k-points, spin-polarised): 71 s (bands at 48 k-points) and 2.2 min (bands at 29 k-points) on 16 vCPUs.", "PBEsol+U DFPT permittivity and Born charges with their ground state (80 atoms, 16 k-points, further k-points of its own for the field's response, spin-polarised): 6.6 min on 16 vCPUs (Intel Xeon).", "phono3py and FourPhonon, phonon Boltzmann transport with three-phonon scattering and randomly sampled four-phonon processes, after a fit of force constants to given forces (80 atoms, 150 three-phonon q-points): 27 min on 32 vCPUs (AMD EPYC).", "Together these used 41 vCPU-hours."]}}